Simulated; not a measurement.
{"formula": "RbK5O3", "space_group": "C2/m", "property": "Bader charges", "method": {"name": "r²SCAN+rVV10, with Bader's analysis of the density", "program": "our DFT code", "known_error": "In our tests on over 100 crystals, our DFT code's and VASP's mean charges of an element differed by 0.01 e in the median, and by about 0.3 e at most, in perchlorates, where our DFT code's match a calculation with all the electrons."}, "notes": ["A Bader charge is not an oxidation state: in a salt it's usually smaller, and in an alloy it also counts how the atoms share the space.", "Our own script averages the atoms' charges, and gives any maximum of the density on a bond between two like atoms of a non-metal or metalloid to those atoms."], "caution": "The crystal's structure or ground state is in some doubt; see the notes after the results.", "values": {"mean_charges_e": {"Rb": 0.74, "K": 0.76, "O": -1.51}, "mean_basin_volumes_Å3": {"Rb": 32.2, "K": 24.5, "O": 24.6}}, "structure": {"cell": {"a": 12.072, "b": 8.429, "c": 9.663, "beta": 109.56}, "sites": [["Rb", "4i", 0.2339, 0, 0.0435], ["K", "4g", 0, 0.3104, 0], ["K", "4i", 0.097, 0, 0.2905], ["K", "4i", 0.4461, 0, 0.6284], ["K", "8j", 0.175, 0.187, 0.6521], ["O", "2a", 0, 0, 0], ["O", "2c", 0, 0, 0.5], ["O", "4i", 0.3268, 0, 0.3479], ["O", "4i", 0.34, 0, 0.8262]], "relaxed_in": "r²SCAN+rVV10", "starting_structure": "a calculated one from the Alexandria database"}, "ground_state": {"method": "r²SCAN+rVV10", "program": "our DFT code", "energy_above_hull_meV_per_atom": 91, "magnetic_order": "none"}, "notes_on_the_results": {"notes": ["The remaining notes are on the crystal's structure and ground state.", "At its size, the gap in r²SCAN+rVV10 is typically 20 to 40% too narrow, by our tests, and can be under half the real one."]}, "run_times": {"this_property": ["Our DFT code, r²SCAN+rVV10 single point with Bader charges (18 atoms, 84 k-points): 19 s on 16 vCPUs (Intel Xeon)."]}}